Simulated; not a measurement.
{"formula": "SrCa3Sn4O12", "space_group": "Pm", "property": "Seebeck coefficient against doping and temperature", "of": {"carriers": "electrons"}, "method": {"name": "Boltzmann equation at a constant relaxation time, on HSE06's bands with spin–orbit coupling, as our own script fitted them to its levels and r²SCAN's", "program": "The DFT code and BoltzTraP2 26.3.1", "known_error": "In our only tests with gaps over 1 eV in r²SCAN, on three oxides and TiCoSb, whose gaps reach 2.2 eV, it fell short of all 14 measured coefficients, typically by a third."}, "notes": ["BoltzTraP2 interpolated the bands from 196 k-points that symmetry leaves distinct, and misses further points near the edges by about 2 meV.", "Each mass is that of one parabolic band with as many electrons and the same conductivity or Seebeck coefficient.", "The values without an axis are for grains of all orientations side by side. In so low a symmetry the axes are the conductivity's principal ones, which are found anew at each doping and temperature.", "While one sign of carrier conducts, the coefficient depends on how the relaxation time changes with energy, and not on its length. The second set of values has scattering in proportion to the density of states, which in doped crystals missed measurements by more, nearly always falling short, and sometimes had the wrong sign.", "The highest power factor is sought among the dopings of 10¹⁷ to 10²¹ per cm³ that give the coefficient the carriers' own sign, and leave the Fermi level within 0.5 eV of the gap.", "Doping only moves the Fermi level in the static crystal's bands, which is crude at 10²¹ per cm³. Phonon drag and polarons are left out, and whether the crystal can be so doped or so heated isn't calculated.", "The remaining notes are on the crystal's structure and ground state.", "The gap in r²SCAN is typically 20 to 30% too narrow, by our tests."], "caution": "Some of these results are doubtful; see the notes after them.", "structure": {"cell": {"a": 5.567, "b": 7.949, "c": 5.7, "beta": 90.04}, "sites": [["Sr", "1a", -0.0007, 0, 0.0026], ["Ca", "1a", 0.474, 0, 0.4919], ["Ca", "1b", 0.5001, 0.5, 0.5897], ["Ca", "1b", 0.9777, 0.5, 0.0977], ["Sn", "2c", 0.4888, 0.2528, 0.0423], ["Sn", "2c", 0.9898, 0.252, 0.5448], ["O", "1a", 0.5668, 0, 0.0809], ["O", "1a", 0.8897, 0, 0.561], ["O", "1b", 0.0889, 0.5, 0.5109], ["O", "1b", 0.3877, 0.5, 1.0008], ["O", "2c", 0.1962, 0.2086, 0.2527], ["O", "2c", 0.2927, 0.1997, 0.7427], ["O", "2c", 0.6938, 0.305, 0.3367], ["O", "2c", 0.7903, 0.3024, 0.8414]], "relaxed_in": "r²SCAN", "starting_structure": "a calculated one from the Materials Project"}, "values": {"net_doping_per_cm3": [1e+18, 1e+19, 1e+20, 1e+21], "seebeck_coefficient_microvolt_per_K": {"300 K": [-369, -182, -54, null], "600 K": [-459, -265, -101, null], "900 K": [-513, -317, -139, null]}, "seebeck_coefficient_with_scattering_by_density_of_states_microvolt_per_K": {"300 K": [-321, -142, -34, null], "600 K": [-411, -219, -68, null], "900 K": [-463, -268, -99, null]}, "seebeck_coefficient_by_axis_microvolt_per_K": {"best conducting": {"300 K": [-369, -182, -54, null], "600 K": [-459, -265, -101, null], "900 K": [-513, -317, -139, null]}, "second": {"300 K": [-369, -182, -54, null], "600 K": [-459, -265, -100, null], "900 K": [-512, -316, -139, null]}, "third": {"300 K": [-370, -182, -54, null], "600 K": [-460, -265, -101, null], "900 K": [-513, -317, -139, null]}}, "conductivity_over_relaxation_time_1e18_per_ohm_m_s": {"300 K": [0.073, 0.73, 6.9, null], "600 K": [0.071, 0.71, 6.8, null], "900 K": [0.07, 0.69, 6.7, null]}, "conductivity_over_relaxation_time_by_axis_1e18_per_ohm_m_s": {"best conducting": {"300 K": [0.08, 0.79, 7.5, null], "600 K": [0.078, 0.77, 7.4, null], "900 K": [0.076, 0.76, 7.3, null]}, "second": {"300 K": [0.072, 0.71, 6.7, null], "600 K": [0.07, 0.69, 6.6, null], "900 K": [0.068, 0.68, 6.5, null]}, "third": {"300 K": [0.068, 0.68, 6.4, null], "600 K": [0.067, 0.66, 6.4, null], "900 K": [0.065, 0.65, 6.3, null]}}, "fermi_level_above_the_conduction_band_bottom_eV": {"300 K": [-0.04, 0.03, 0.2, null], "600 K": [-0.15, -0.02, 0.19, null], "900 K": [-0.27, -0.08, 0.17, null]}, "conductivity_mass_in_electron_masses": {"300 K": [0.39, 0.39, 0.41, null], "600 K": [0.4, 0.4, 0.41, null], "900 K": [0.41, 0.41, 0.42, null]}, "seebeck_mass_in_electron_masses": {"300 K": [0.38, 0.38, 0.39, null], "600 K": [0.38, 0.38, 0.39, null], "900 K": [0.39, 0.39, 0.39, null]}, "highest_power_factor_over_relaxation_time_1e10_W_per_m_K2_s": {"300 K": 2.6, "600 K": 7.2, "900 K": 13}, "doping_at_that_power_factor_per_cm3": {"300 K": 2e+19, "600 K": 6e+19, "900 K": 1e+20}, "seebeck_coefficient_at_that_power_factor_microvolt_per_K": {"300 K": -131, "600 K": -130, "900 K": -134}, "gap_of_these_bands_eV": 3.98}, "ground_state": {"method": "r²SCAN", "program": "dft", "energy_above_hull_meV_per_atom": 8, "magnetic_order": "none"}, "notes_on_the_results": {"notes": ["The bands are r²SCAN's, corrected by a fit to HSE06's own levels at 52 k-points. Near the edges the fit misses a point that is left out of it by about 8 meV, on average.", "The bands have a gap of 3.98 eV, against a gap of 3.05 eV in r²SCAN with spin–orbit coupling.", "Within 0.3 eV of their bottom, the conduction bands have minima at Γ (one valley). Near the valence band's top the fit misses one of HSE06's own levels by 36 meV.", "A null Seebeck coefficient at one doping is where the Fermi level would lie over 0.5 eV beyond the gap, which wasn't calculated."]}, "run_times": {"this_property": ["r²SCAN+SOC single point with band energies, 5 runs (20 atoms, 36 k-points): from 40 s (bands at 10 k-points) to 1.9 min (bands at 69 k-points) on 16 vCPUs (Intel Xeon), summing to 6.0 min.", "Gaussian-process model of a hybrid's correction to the bands, 4 runs: 2 s each on 4 vCPUs (Intel Xeon), summing to 8 s.", "HSE06+SOC single point with band energies, 6 runs (20 atoms, 3×3×3 k-mesh, light settings): from 2.7 min (bands at 6 k-points) to 4.0 min (bands at 9 k-points) on 32 vCPUs (Intel Xeon), summing to 21 min.", "BoltzTraP2, band interpolation and Boltzmann transport (20 atoms, 40 bands, 196 irreducible k-points): 11 s on 4 vCPUs (Intel Xeon).", "BoltzTraP2, band interpolation and search for valleys (20 atoms, 40 bands, 196 irreducible k-points): 4 s on 4 vCPUs (Intel Xeon).", "Together these used 13 vCPU-hours."]}}